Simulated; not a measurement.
{"material": "amorphous HfTiO₄ on GaP", "family": "amorphous insulators on silicon, germanium and other cubic channels", "design": {"channel": "GaP", "host": "Ti", "guest": "Hf", "share": 0.5, "nitrogen": 0}, "what": "band alignment of amorphous HfTiO₄ and GaP(001), as the mean of 10 stacks", "method": "A stack is periodic, with two abrupt interfaces on GaP(001), and has no native oxide, interlayer, hydrogen or fixed charge. Both of the channel's faces end in Ga. The insulator has just enough extra anions to take the electrons of the faces' cut bonds. The insulator was melted and quenched between the faces by the learned potential PET-MAD, with every mass set to 25 u, under restraints that keep the channel whole, its back bonds free of anions, the anions apart and the film unpolarised. Then r²SCAN relaxed it for up to about eight steps at one k-point, with the channel's inner planes held, and lined up the two sides by the potentials at their atoms. The insulator's edges are medians over 6 cells of the glass alone, which PET-MAD quenched and r²SCAN relaxed. They are from PBE0 with 1/ε∞ of exact exchange, in one snapshot of PET-MAD's zero-point and 300 K vibrations. The channel's edges are HSE06's at r²SCAN's lattice, with the valence edge raised as spin–orbit coupling raises r²SCAN's. The code is our DFT code, but for the channel's lattice and spin–orbit shift and the glass's ε∞, which are VASP's. The optical permittivity is from r²SCAN in VASP.", "check_against_measurements": {"summary": "This method failed its check, against internal photoemission from one group on 12 channels and photoemission from seven groups on silicon. Between channels, a change in the insulator's conduction edge over the channel's valence edge was 0.68 eV off (root mean square), where 0.5 was allowed and predicting no change gives 0.70. A change of insulator was 0.69 eV off for electrons, against 0.64, and 0.87 for holes, against 0.92. Without silica, both were about twice as far off as predicting no change. Against internal photoemission, the conduction edges of insulators other than silica lay 0.5 eV too low on silicon, on average, and 0.5 eV too high on germanium. Barriers for holes were 0.7 eV too high on average, and Al₂O₃'s and HfO₂'s on silicon 0.9 to 2.3 eV too high. Nine of the alloy channels weren't compared, SiGe among them. The channel's gap, which the barrier for electrons subtracts, is unchecked, as are the density, the permittivity and the bonds.", "properties": {}}, "caveats": ["The potential feels no long-range field, and it sets where the ions near the interface end up, and so the interface's dipole. Melting eight pairs again in r²SCAN moved their mean barriers by up to 0.7 eV, and the standard errors leave that out.", "A stack has a gap if r²SCAN gives it over 0.3 eV at its one k-point. The others are averaged in, and the mean is unsound if they are the majority.", "By our own rule, a cell is partly crystallised if its cations' strongest Bragg peak is over half a perfect crystal's. Glassy ones have 0.15 to 0.4 of it, and some lie between.", "The hybrid's gaps of these glasses can miss those of real films by about 2 eV either way. Silica's is 9.9 eV against a measured 8.9 (Afanas'ev and Stesmans, 2000)."], "percent_of_stacks_with_a_gap": 100.0, "channel_gap_ev": 2.237, "values": {"electron_barrier_ev": 0.524, "hole_barrier_ev": 2.368, "insulator_gap_ev": 5.129, "density_g_cm3": 6.182, "optical_permittivity": 4.397}, "standard_errors_of_sampling": {"electron_barrier_ev": 0.075, "hole_barrier_ev": 0.072, "insulator_gap_ev": 0.024, "density_g_cm3": 0.017, "optical_permittivity": 0.025}, "standard_deviation_between_stacks_ev": 0.221, "with_the_glass_edges_from": {"r2scan": {"electron_barrier_ev": -0.266, "hole_barrier_ev": 1.523}, "hse06": {"electron_barrier_ev": 0.252, "hole_barrier_ev": 2.199}, "dielectric_dependent_pbe0_at_rest": {"electron_barrier_ev": 0.539, "hole_barrier_ev": 2.482}}, "partly_crystallised_but_counted_with_the_rest": {"stacks": "0 of 10", "cells_of_the_glass": "0 of 6"}, "definitions": "The barrier for holes is the channel's valence edge less the insulator's, and that for electrons is the insulator's conduction edge less the channel's. By our own rule, the glass's valence edge passes over one filled level for every 20 anions, which in oxides usually puts it 0.2 to 0.7 eV under the highest, and with nitrogen can put it further. Its conduction edge passes over up to as many empty levels that are spread over fewer than ten atoms.", "run_times": ["r²SCAN and HSE06 on the channel's crystal in our DFT code (8 atoms): 15 s on 16 vCPUs (AMD EPYC).", "melt, quench and vibrations of the glass with PET-MAD, 6 runs (102 atoms): 2,140 to 2,190 s each on 4 vCPUs (AMD EPYC).", "r²SCAN relaxation of the glass in our DFT code, 6 runs (102 atoms): 198 to 529 s each on 16 vCPUs (AMD EPYC, Intel Xeon).", "levels of the glass in our DFT code, once with HSE06 and twice with dielectric-dependent PBE0, 6 runs (102 atoms): 435 to 1,007 s each on 16 vCPUs (AMD EPYC, Intel Xeon).", "melt and quench of the insulator on the channel with PET-MAD, 10 runs (220 atoms): 542 to 1,390 s each on 16 vCPUs (AMD EPYC, Intel Xeon).", "r²SCAN relaxation of the stack in our DFT code, 10 runs (220 atoms): 219 to 603 s each on 16 vCPUs (AMD EPYC, Intel Xeon)."]}